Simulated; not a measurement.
{"property": "core-level binding energies and their shifts (XPS)", "surface": "hydroxylated α-Al₂O₃(0001), with 15.3 bridging OH per nm²", "species": "Hf(NEtMe)4 (tetrakis(ethylmethylamido)hafnium), adsorbed whole. Its Hf is bonded to 1 O of the surface. It accepts 3 hydrogen bonds.", "structure_from": "r²SCAN+rVV10 in our DFT code relaxed it, after a search with a learned potential. It's the lowest structure found in which the adsorbate stays whole, and its reactions, which may lead lower, weren't searched for. In that functional it lies at -1.30 eV from the clean slab and the free adsorbate.", "series": ["Core levels after adsorption of compounds of Hf on hydroxylated α-Al₂O₃(0001), with 15.3 bridging OH per nm², changing the ligands", "Core levels after adsorption of the compounds M(NEtMe)4 on hydroxylated α-Al₂O₃(0001), with 15.3 bridging OH per nm², changing the central atom M", "Core levels after adsorption of Hf(NEtMe)4 on hydroxylated crystalline oxides, changing the oxide", "Core levels after adsorption of Hf(NEtMe)4 on the metals, nitrides and oxides that meet in selective deposition, changing the surface", "Core levels after adsorption of Hf(NEtMe)4 on α-Al₂O₃(0001), changing how the surface is ended"], "slab": "The slab was cut from the bulk crystal, with 4 Al–O₃–Al layers, of which the lowest is held. Each outer Al was replaced by three H. Its back is bare and relaxed. Here its cell has 49 Al, 84 O, 53 H, Hf, 12 C and 4 N in all, on 1.37 nm², which makes 0.73 of the added species per nm².", "definition": "A binding energy is the energy that takes one electron out of that atom's core shell, with the other electrons relaxed and the nuclei held, as in the main line of an X-ray photoelectron spectrum (XPS). It counts from the clean face's vacuum level, with the substrate's own lines held where they are on the clean face, as spectra are aligned in practice. A measured spectrum counts from the sample's Fermi level, and so lies several eV lower, so it's the distances between the lines here, the substrate's included, that compare with one. A shift is this line less the other, so that a positive one is a higher binding energy. Its initial-state part is the change in the depth of the shell's Kohn–Sham level without a hole, and its final-state part is the rest, which is negative where the hole is better screened. Satellites, multiplets and vibrations are left out.", "method": "Plane-wave PAW DFT in VASP 6.6.1, in r²SCAN, HSE06 and PBEsol, all on that one structure, with a cutoff of 450 eV, real-space projectors, Gaussian smearing of 0.05 eV, the Γ point, and the Coulomb kernel cut off across the vacuum. The PAW files are Al_GW, O, H, Hf_sv_GW, C and N_GW. Each energy is the difference of two self-consistent total energies, with and without the hole (ΔSCF). The hole is spherical and has no spin, and the rest of the core is frozen. The runs have no spin. The electron leaves the slab. Our own classical correction turns the thin slab, with a hole in every cell, into a thick solid with one hole. It treats the hole as a charge in a layered dielectric (after Komsa and Pasquarello, Phys. Rev. Lett. 110, 095505, 2013), whose permittivity is the slab's own answer to a field in r²SCAN. With a hole the bands' fillings are held, with few or no empty bands, so VASP's warnings of too few bands and of their order are expected. The energy is minimised until a step gains under 3 meV, or for at most 16 steps (twice, if those still gain over 30), in PBEsol from the ground state's orbitals, and then in each other functional from the last one's. That aims at the state which grows out of the ground state, though where the hole pulls an empty level down, electrons can drift into it. Charges are Bader's, from critic2, and count the hole's own. They're only a rough guide to a shift, since a hole makes its atom's basin swell, and the border between two atoms of one element moves easily. So a species' gain of Bader electrons overstates what the hole draws from the slab, most of all where its atom is bonded to the surface. A bond here is a distance within about 0.4 Å of the sum of two covalent radii.", "scale": "The calculation gives only differences, so each functional is made to match one measured line of each element, which no shift depends on: Hf 4f7/2 at 14.2 eV from the Fermi level in hafnium (as given by the X-Ray Data Booklet), with HSE06 made to match r²SCAN on HfCl4 gas instead; N 1s at 405.52 eV in NH3 gas (as given by Jana and Herbert, 2023); C 1s at 290.84 eV in CH4 gas (as given by Wang and Chong, 2025); O 1s at 539.9 eV in H2O gas (as given by Ozaki et al., 2016); Al 2p3/2 at 72.7 eV from the Fermi level in aluminium (as given by Preobrajenski et al., 2021), with HSE06 made to match r²SCAN on AlCl3 gas instead. ", "known_errors": "Our lab check was on OH, water and small molecules on oxides, half of them on TiO₂. r²SCAN missed 14 measured shifts between two lines of one element in one sample by 0.30 eV on average, or 11% of their mean size (HSE06 by 0.31 eV and PBEsol by 0.29 eV), and by 1.1 at most, and had the right sign in 14 of the 14 of 0.2 eV or more. It missed 4 distances between lines of unlike elements by 0.34 eV on average, or 0.16% (HSE06 by 0.26 eV and PBEsol by 0.53 eV), and by 0.5 at most. That met our own marks. It had no case like this one, with such a species on this sort of substrate, so these values' errors may be larger. A transition metal's own line in a compound is less sure: r²SCAN missed 6 measured shifts of Ti, Cr, Fe and Co between gases by 0.45 eV on average, or 18% (HSE06 by 0.30 eV). The scale of Hf and Al is set in a metallic crystal, and carries over to other materials less well. On such scales r²SCAN's binding energies of gases were off from measurements by -0.1 to +0.1 eV for Sn, -1.2 to -0.3 eV for Ti, -1.1 to -0.3 eV for Cr, +0.3 to +0.4 eV for Fe and +0.2 to +0.9 eV for Co (at most 0.3%), and no other element was tested. A distance between such a line and another element's has that error too, and shifts between like compounds should be surer. On the molecules by which we chose the PAW files, r²SCAN's shifts differed on average from those of all-electron PySCF, whose whole core relaxes, by 0.04 eV for Hf (2%; 3 molecules; 0.25 eV in the final-state part alone), 0.04 eV for N (1%; 8 molecules; 0.02 eV in the final-state part alone), 0.05 eV for C (1%; 10 molecules; 0.03 eV in the final-state part alone), 0.03 eV for O (2%; 8 molecules; 0.05 eV in the final-state part alone) and 0.15 eV for Al (6%; 6 molecules; 0.09 eV in the final-state part alone). In tests on a few insulators and semiconductors, a line moved by 0.03 eV on average and 0.16 at most with the holes twice as far apart, at the same coverage (21 holes, in PBEsol); by 0.03 eV on average and 0.10 at most with a thicker slab (9 holes, in PBEsol); by 0.01 eV on average and 0.08 at most with a finer k-mesh (15 holes, in PBEsol); by 0.03 eV on average and 0.13 at most with a cutoff of 600 eV and exact projectors (9 holes, in r²SCAN). Between our thin slabs of one compound, the distance of the substrate's own lines from each other varies by up to about 0.4 eV (0.7 in SrTiO₃). No shift of a surface species from a free molecule was checked against measurements, and such a one also has the error of the face's vacuum level. The lines are for this coverage, and include the field of the species in the other cells. In three PBEsol tests outside metals, a quarter of the coverage moved a line by 0.14 to 0.37 eV, or 14 to 27% of the species' change to the vacuum level. A line also depends on its structure: bonds 0.02 Å shorter moved one molecule's Hf 4f by 0.22 eV.", "substrate": {"about": "Its own lines are of a hole on one atom near the clean slab's middle, which is only 4 Å under its outermost atoms, moved by their initial-state shifts to the mean of that element's atoms there.", "binding_energy_eV": {"Al 2p3/2": {"r²SCAN": 77.52, "HSE06": 77.42, "PBEsol": 77.28}, "O 1s": {"r²SCAN": 534.24, "HSE06": 534.16, "PBEsol": 534.34}}, "standard_deviation_of_those_atoms'_levels_in_r²SCAN_eV": {"Al": 0.13, "O": 0.04}, "electronic_permittivity_in_the_slab's_middle_in_r²SCAN": 3.1, "change_of_the_vacuum_level_from_the_clean_face's_in_r²SCAN_eV": 0.33}, "lines": [{"line": "Hf 4f7/2", "atom": "Hf1", "which_is": "Hf in Hf(NEtMe)4, bonded to 4 N, and to O of the surface", "atoms_like_it_with_itself": 1, "bond_lengths_ang": {"N": [2.08, 2.09, 2.09, 2.11], "surface O": [2.48]}, "height_over_the_clean_face's_outermost_heavy_atom_ang": 2.7, "binding_energy_eV": {"r²SCAN": 19.73, "HSE06": 19.74, "PBEsol": 19.43}, "shifts": [{"from": "free Hf(NEtMe)4's Hf bonded to 4 N", "eV": {"r²SCAN": -0.4, "HSE06": -0.38, "PBEsol": -0.43}, "initial-state_part_in_r²SCAN_eV": 0.37, "final-state_part_in_r²SCAN_eV": -0.77}], "in_r²SCAN": {"bader_charge_without_and_with_the_hole_e": [2.41, 2.39], "species'_gain_of_bader_electrons_with_the_hole": 0.15, "correction_for_the_hole's_images_already_included_eV": 2.66}}, {"line": "N 1s", "atom": "N2", "which_is": "N in Hf(NEtMe)4, bonded to 2 C and Hf", "atoms_like_it_with_itself": 1, "bond_lengths_ang": {"C": [1.45, 1.45], "Hf": [2.08]}, "height_over_the_clean_face's_outermost_heavy_atom_ang": 4.7, "binding_energy_eV": {"r²SCAN": 401.39, "HSE06": 401.42, "PBEsol": 401.59}, "shifts": [{"from": "free Hf(NEtMe)4's N bonded to 2 C and Hf", "eV": {"r²SCAN": -1.32, "HSE06": -1.35, "PBEsol": -1.3}, "initial-state_part_in_r²SCAN_eV": -0.61, "final-state_part_in_r²SCAN_eV": -0.71}], "in_r²SCAN": {"bader_charge_without_and_with_the_hole_e": [-1.28, -1.2], "species'_gain_of_bader_electrons_with_the_hole": 0.12, "correction_for_the_hole's_images_already_included_eV": 2.78}}, {"line": "N 1s", "atom": "N3", "which_is": "N in Hf(NEtMe)4, bonded to 2 C and Hf", "atoms_like_it_with_itself": 3, "bond_lengths_ang": {"C": [1.46, 1.46], "Hf": [2.09]}, "hydrogen_bonds": ["accepted from O, 1.82 Å from the H"], "height_over_the_clean_face's_outermost_heavy_atom_ang": 2.6, "binding_energy_eV": {"r²SCAN": 401.82, "HSE06": 401.85, "PBEsol": 402.01}, "shifts": [{"from": "free Hf(NEtMe)4's N bonded to 2 C and Hf", "eV": {"r²SCAN": -0.94, "HSE06": -0.98, "PBEsol": -0.94}, "initial-state_part_in_r²SCAN_eV": -0.21, "final-state_part_in_r²SCAN_eV": -0.73}], "in_r²SCAN": {"bader_charge_without_and_with_the_hole_e": [-1.28, -1.2], "species'_gain_of_bader_electrons_with_the_hole": 0.12, "range_of_the_like_atoms'_initial-state_shifts_from_this_one_eV": [-0.02, 0.14], "correction_for_the_hole's_images_already_included_eV": 2.63}}, {"line": "C 1s", "atom": "C4", "which_is": "C in Hf(NEtMe)4, bonded to 3 H and N", "atoms_like_it_with_itself": 4, "bond_lengths_ang": {"H": [1.09, 1.1, 1.1], "N": [1.46]}, "height_over_the_clean_face's_outermost_heavy_atom_ang": 2.8, "binding_energy_eV": {"r²SCAN": 289.56, "HSE06": 289.57, "PBEsol": 289.53}, "shifts": [{"from": "free Hf(NEtMe)4's C bonded to 3 H and N (the mean of 4 such atoms, at 290.79 eV in r²SCAN, which lie from 290.73 to 290.92)", "eV": {"r²SCAN": -1.22, "HSE06": -1.24, "PBEsol": -1.23}, "initial-state_part_in_r²SCAN_eV": -0.42, "final-state_part_in_r²SCAN_eV": -0.8}], "in_r²SCAN": {"bader_charge_without_and_with_the_hole_e": [0.4, -0.77], "species'_gain_of_bader_electrons_with_the_hole": 0.09, "range_of_the_like_atoms'_initial-state_shifts_from_this_one_eV": [-0.13, 0.3], "correction_for_the_hole's_images_already_included_eV": 2.62}}, {"line": "C 1s", "atom": "C5", "which_is": "C in Hf(NEtMe)4, bonded to 2 H, N and C", "atoms_like_it_with_itself": 4, "bond_lengths_ang": {"H": [1.1, 1.1], "N": [1.46], "C": [1.53]}, "height_over_the_clean_face's_outermost_heavy_atom_ang": 2.9, "binding_energy_eV": {"r²SCAN": 289.72, "HSE06": 289.76, "PBEsol": 289.73}, "shifts": [{"from": "free Hf(NEtMe)4's C bonded to 2 H, N and C", "eV": {"r²SCAN": -1.09, "HSE06": -1.1, "PBEsol": -1.1}, "initial-state_part_in_r²SCAN_eV": -0.22, "final-state_part_in_r²SCAN_eV": -0.87}], "in_r²SCAN": {"bader_charge_without_and_with_the_hole_e": [0.37, -0.73], "species'_gain_of_bader_electrons_with_the_hole": 0.09, "range_of_the_like_atoms'_initial-state_shifts_from_this_one_eV": [-0.28, 0.13], "correction_for_the_hole's_images_already_included_eV": 2.65}}, {"line": "C 1s", "atom": "C6", "which_is": "C in Hf(NEtMe)4, bonded to 3 H and C", "atoms_like_it_with_itself": 4, "bond_lengths_ang": {"H": [1.09, 1.09, 1.09], "C": [1.52]}, "height_over_the_clean_face's_outermost_heavy_atom_ang": 4.5, "binding_energy_eV": {"r²SCAN": 288.97, "HSE06": 288.96, "PBEsol": 288.98}, "shifts": [{"from": "free Hf(NEtMe)4's C bonded to 3 H and C", "eV": {"r²SCAN": -1.14, "HSE06": -1.15, "PBEsol": -1.13}, "initial-state_part_in_r²SCAN_eV": -0.39, "final-state_part_in_r²SCAN_eV": -0.75}], "in_r²SCAN": {"bader_charge_without_and_with_the_hole_e": [0.02, -1.08], "species'_gain_of_bader_electrons_with_the_hole": 0.09, "range_of_the_like_atoms'_initial-state_shifts_from_this_one_eV": [-0.02, 0.29], "correction_for_the_hole's_images_already_included_eV": 2.77}}, {"line": "O 1s", "atom": "O7", "which_is": "surface O bonded to H and 2 Al, and to Hf of the species", "atoms_like_it_with_itself": 1, "bond_lengths_ang": {"H": [0.98], "Al": [1.88, 2.13], "species Hf": [2.48]}, "hydrogen_bonds": ["donated to O, 1.82 Å from the H"], "height_over_the_clean_face's_outermost_heavy_atom_ang": 0.2, "binding_energy_eV": {"r²SCAN": 535.65, "HSE06": 535.59, "PBEsol": 535.59}, "shifts": [{"from": "the substrate's own line", "eV": {"r²SCAN": 1.41, "HSE06": 1.44, "PBEsol": 1.25}, "initial-state_part_in_r²SCAN_eV": 1.2, "final-state_part_in_r²SCAN_eV": 0.21}], "in_r²SCAN": {"bader_charge_without_and_with_the_hole_e": [-1.48, -0.92], "correction_for_the_hole's_images_already_included_eV": 2.45}}], "agreement_of_the_functionals": {"shifts_whose_sign_they_agree_on": 7, "shifts_whose_sign_they_disagree_on": 0, "their_mean_span": "0.05 eV, or 5% of the shifts' mean size"}, "clean_face's_top_atoms'_binding_energies_in_r²SCAN_eV": ["O bonded to H and 2 Al, 0.0 Å deep: 535.89", "O bonded to 4 Al, 2.2 Å deep: 534.48"], "structure": {"about": "In Å, with z along the outward normal. The atoms with lines are numbered, and the rest of the species and the slab's nearest atoms follow.", "cell_ang": [[12.576, 0.0, 0.0], [-6.288, 10.891, 0.0], [0.0, 0.0, 25.0]], "atoms": ["Hf1 0.00 0.00 0.00", "N2 -0.09 0.17 2.07", "N3 2.07 0.28 -0.03", "C4 0.13 -3.08 0.19", "C5 -2.13 -2.31 0.28", "C6 3.02 1.69 1.85", "O7 -0.13 -0.03 -2.48", "C -1.96 4.03 0.44", "C -0.89 2.94 0.39", "N -1.34 1.62 -0.09", "C -2.73 1.29 0.21", "H -2.50 4.12 -0.50", "H -2.69 3.82 1.23", "H -1.49 4.99 0.66", "H -0.43 2.87 1.38", "H -0.08 3.26 -0.29", "H -2.97 1.22 1.28", "H -3.42 2.03 -0.23", "H -2.97 0.32 -0.25", "C 2.60 1.58 0.39", "C 3.07 -0.77 0.11", "H 3.83 1.00 2.09", "H 2.17 1.47 2.50", "H 3.37 2.70 2.07", "H 1.87 2.35 0.16", "H 3.49 1.80 -0.23", "H 4.02 -0.44 -0.32", "H 2.76 -1.66 -0.44", "H 3.26 -1.05 1.16", "C -0.09 1.74 4.04", "C -0.88 0.88 3.05", "C 0.71 -0.86 2.72", "H 0.46 2.53 3.53", "H 0.63 1.15 4.62", "H -0.77 2.21 4.76", "H -1.49 0.17 3.64", "H -1.58 1.53 2.54", "H 1.22 -1.49 1.98", "H 0.08 -1.54 3.32", "H 1.49 -0.47 3.38", "C -2.48 -2.29 1.77", "N -0.76 -1.95 -0.05", "H -3.51 -2.60 1.93", "H -2.35 -1.28 2.17", "H -1.84 -2.96 2.34", "H -2.82 -1.66 -0.27", "H -2.32 -3.33 -0.10", "H -0.18 -3.94 -0.41", "H 0.16 -3.39 1.24", "H 1.15 -2.84 -0.12", "H -0.92 0.53 -2.61", "H -0.94 -2.23 -1.78", "H -1.74 2.07 -1.77", "H 2.48 0.54 -1.78", "H 3.68 2.71 -1.83", "Al 1.00 1.00 -3.57", "H -0.76 4.24 -1.85", "H -3.39 -3.50 -1.85", "H -4.40 1.18 -1.83", "Al 0.06 -1.63 -3.87", "H 1.14 -5.09 -1.85", "H 4.69 -1.98 -1.87", "H -3.18 4.68 -2.66", "H 2.19 -1.49 -2.69", "H -2.53 0.15 -2.65", "O -3.13 -0.60 -2.64", "O 0.57 2.53 -2.68", "O 0.73 -4.80 -2.68", "O -3.93 4.06 -2.66", "O 1.44 -2.11 -2.67", "H -1.40 -4.62 -2.63", "O -1.09 4.52 -2.71", "O -1.11 -2.52 -2.71", "O 4.30 -1.70 -2.70"]}, "run_times": ["the ground state of a slab in VASP, in PBEsol and then r²SCAN and then HSE06, with its answer to a field (203 atoms): 2,323 s on 16 vCPUs (Intel Xeon).", "a core hole of a slab in VASP, in PBEsol and then r²SCAN and then HSE06, 7 runs (203 atoms): 1,445 to 2,730 s each on 16 vCPUs (AMD EPYC, Intel Xeon)."]}